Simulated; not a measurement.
{"formula": "BaLaAuSi3", "space_group": "Fmmm", "property": "orbital make-up of the electronic states", "method": {"name": "r²SCAN, with Löwdin's projections of the states", "program": "our DFT code", "known_error": "In our tests on 61 crystals, our DFT code and VASP agreed within 0.05 eV on a centre and 1 point on a share nine times in ten, but another choice of orbitals often changes a share by 10 to 60% of itself, and typically moves a centre by 0.1 eV, or by 0.3 for an early metal's d and 0.7 for a metal's p."}, "notes": ["Our DFT code projects the states on free atoms' orbitals, made orthogonal by Löwdin's method, and our own script averages over energy, so counts and shares are approximate.", "A shell's centre is the mean energy of the middle 80% of its filled states, over all its element's atoms, and its marks are the means around their 10% and 90% points. Its count includes its share of the bonds, so a formally empty shell has one too.", "Energies are from the Fermi level, and states are counted down to −12 eV, or −17 for Ba 5p, La 5d and Si 3p. A shell may have gaps between its marks, so its centre is a mean and needn't be a level. Weight in a distant band can pull a mark far out, and the centre too.", "Densities of states are of both spins, and are converged to about 5%, except beside narrow peaks and in dips. Those at the Fermi level are averaged over about 0.1 eV, so beside a steep edge they take in its tail.", "The rest of the states lies in shells that aren't named, such as most elements' outer s, or in no orbital, as between the atoms. Most metals' empty p shells aren't projected on, so their neighbours' counts and shares take in part of that weight.", "The empty d shell of Ba is projected on for the shares, and not for the counts.", "The d shells of Ba and La are wide enough to take in part of the neighbours' states, so their weight in the filled states and at the Fermi level can be too high.", "The f shell of La is empty in the free atom, so its count is mixed in from other states, and its weight in the filled states and at the Fermi level depends much on the projection.", "These states are calculated without spin–orbit coupling, which would split Au 5d and Ba 5p."], "structure": {"cell": {"a": 8.388, "b": 9.402, "c": 14.698}, "sites": [["Ba", "8f", 0.25, 0.25, 0.25], ["La", "8h", 0, 0.2393, 0], ["Au", "8i", 0, 0, 0.336], ["Si", "8i", 0, 0, 0.1598], ["Si", "16n", 0.2456, 0, 0.0794]], "relaxed_in": "r²SCAN", "starting_structure": "a calculated one from the Open Quantum Materials Database"}, "values": {"filled_shells": {"Ba 5p": {"electrons_per_atom": 6.0, "centre_eV": -13.53, "lower_mark_eV": -13.8, "upper_mark_eV": -12.1}, "La 5d": {"electrons_per_atom": 2.2, "centre_eV": -2.29, "lower_mark_eV": -7.8, "upper_mark_eV": -0.2}, "La 4f": {"electrons_per_atom": 0.1, "centre_eV": -1.92, "lower_mark_eV": -5.9, "upper_mark_eV": -0.2}, "Au 5d": {"electrons_per_atom": 9.6, "centre_eV": -5.45, "lower_mark_eV": -6.5, "upper_mark_eV": -4.2}, "Si 3p": {"electrons_per_atom": 3.1, "centre_eV": -3.3, "lower_mark_eV": -7.5, "upper_mark_eV": -1.1}}, "states_at_the_fermi_level_per_eV_per_atom": 0.53, "mean_states_per_eV_per_atom_in_ranges_from_the_fermi_level": {"−1.5 to 0 eV": 0.39, "−0.3 to 0 eV": 0.41, "0 to 0.3 eV": 0.49, "0 to 1.5 eV": 0.52}, "shares_at_the_fermi_level_percent": {"La 5d": 31, "Ba 5d": 29, "Si 3p": 21, "La 4f": 3, "Au 5d": 2, "the rest": 14}, "states_at_the_fermi_level_per_eV_per_atom_of_its_element": {"Ba 5d": 0.91, "La 5d": 0.99, "La 4f": 0.097, "Au 5d": 0.067, "Si 3p": 0.23}}, "ground_state": {"method": "r²SCAN", "program": "our DFT code", "energy_above_hull_meV_per_atom": 32, "magnetic_order": "none"}, "notes_on_the_results": {"notes": ["Within 1.5 eV of the Fermi level the density of states, per eV and atom and averaged over about 0.1 eV, is highest (0.91) at the upper end of that range. Within 1.5 eV of the Fermi level it is lowest (0.15) at −0.60 eV."]}, "run_times": {"this_property": ["Our DFT code, r²SCAN single point with density of states, 2 runs (12 atoms, 6×6×6 k-mesh, 12×12×12 k-mesh for the density of states): 36 to 42 s each on 16 vCPUs (AMD EPYC).", "Of these, the runs added for the analysis of the shells (methods run: r²SCAN) used 11 vCPU-minutes.", "Of these, the runs added for the analysis of the Fermi level (methods run: r²SCAN) used 9.6 vCPU-minutes.", "A calculation may also rest on runs that weren't added for it."]}}